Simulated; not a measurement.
{"formula": "BaNi2Sb2", "space_group": "I4/mmm", "property": "Bader charges", "method": {"name": "r²SCAN, with Bader's analysis of the density", "program": "our DFT code", "known_error": "In our tests on over 100 crystals, our DFT code's and VASP's mean charges of an element differed by 0.01 e in the median, and by about 0.3 e at most, in perchlorates, where our DFT code's match a calculation with all the electrons."}, "notes": ["A Bader charge is not an oxidation state: in a salt it's usually smaller, and in an alloy it also counts how the atoms share the space.", "Our own script averages the atoms' charges, and gives any maximum of the density on a bond between two like atoms of a non-metal or metalloid to those atoms.", "Electrons between the atoms, as in an electride, count as an atom's unless the density has a maximum there.", "The values leave out spin–orbit coupling."], "structure": {"cell": {"a": 4.51, "c": 11.284}, "sites": [["Ba", "2a", 0, 0, 0], ["Ni", "4d", 0, 0.5, 0.25], ["Sb", "4e", 0, 0, 0.3512]], "relaxed_in": "r²SCAN", "starting_structure": "a calculated one from the Open Quantum Materials Database"}, "values": {"mean_charges_e": {"Ba": 1.27, "Ni": -0.23, "Sb": -0.41}, "mean_basin_volumes_Å3": {"Ba": 26.3, "Ni": 15.9, "Sb": 28.3}}, "ground_state": {"method": "r²SCAN", "program": "our DFT code", "energy_above_hull_meV_per_atom": 20, "magnetic_order": "none"}, "notes_on_the_results": {"notes": ["The remaining notes are on the crystal's structure and ground state.", "The crystal lies 20 meV per atom above another structure of this formula, one built by analogy with a form of BaNi₂As₂, in space group C2/m."]}, "run_times": {"this_property": ["Our DFT code, r²SCAN single point with Bader charges (5 atoms, 864 k-points): 16 s on 4 vCPUs (AMD EPYC)."]}}